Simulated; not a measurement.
{"series": "The resistivity of foreign atoms on the Al site 4d of Al4Ca", "what_changes": "the foreign element", "about": "These values are gathered from the members' own records, and the series may have further members that aren't given here. A pair of members is compared in the methods that have both. The methods disagree on it if two put it in opposite orders, each by more than any stated margin, and it's otherwise too close to tell if one is within that margin. Signs are counted likewise. A percentage is null where the mean size is within the margin. Agreement between methods doesn't show that they're right.", "quantities": [{"quantity": "the added resistivity in the dilute limit, in µΩ·cm per at.%, as a mean over directions", "methods_and_checks": ["The cold residual resistivity of a lone relaxed defect, by plane-wave PAW DFT, with no spin–orbit coupling. This method passed its lab check on elemental metals. The main method differed from the measured residual resistivities of 67 solutes and vacancies, in 12 elemental metals, by 30% on average, where our limit for passing is 35%. The 6 vacancies were off by a factor of 1.6 on average (5 too high), and the 12 solutes in cobalt by a factor of 1.6 on average (11 too low). The worst was a magnetic solute, too low by a factor of 4.9 in r²SCAN, but within a quarter in three other functionals. The main method differed from 6 less certain values, among them Ru's only two, by a factor of 2.3 on average. We found no measurement for Rh, Ir or a compound."], "members": [{"member": "C begun on the Al site 4d, with a host atom displaced", "note": "A host atom has moved 1.79 Å from its site, so the name says only how the defect began, and the method is less reliable for it. Even the large cell's outer half moves by 0.04 Å (rms), where under 0.01 is usual, so the defect's resistivity and energy may depend on the cell.", "r²SCAN": 70.1, "PBEsol": 59.4, "RPBE": 63.8, "LAK": 73.4}, {"member": "N begun on the Al site 4d, with a host atom displaced", "note": "A host atom has moved 1.87 Å from its site, so the name says only how the defect began, and the method is less reliable for it.", "r²SCAN": 45.1, "PBEsol": 37.9, "RPBE": 41.4, "LAK": 46.9}, {"member": "O bound to a vacancy on the Al site 4d", "r²SCAN": 37.0, "PBEsol": 31.2, "RPBE": 33.5, "LAK": 38.0}, {"member": "Cl bound to a vacancy on the Al site 4d", "r²SCAN": 43.5, "PBEsol": 36.7, "RPBE": 39.9, "LAK": 45.2}], "agreement": {"margin": 0.1, "all methods": {"on_each_member's_sign": {"agree": 4, "disagree": 0}, "on_each_pair's_order": {"agree": 6, "disagree": 0}}, "PBEsol against r²SCAN": {"on_each_member's_sign": {"agree": 4, "disagree": 0}, "on_each_pair's_order": {"agree": 6, "disagree": 0}, "mean_difference": -7.62, "mean_absolute_difference_as_percent_of_the_mean_size": 15.6, "mean_absolute_difference_in_changes_between_members_as_percent_of_their_mean_size": 15.0}, "RPBE against r²SCAN": {"on_each_member's_sign": {"agree": 4, "disagree": 0}, "on_each_pair's_order": {"agree": 6, "disagree": 0}, "mean_difference": -4.28, "mean_absolute_difference_as_percent_of_the_mean_size": 8.7, "mean_absolute_difference_in_changes_between_members_as_percent_of_their_mean_size": 8.4}, "LAK against r²SCAN": {"on_each_member's_sign": {"agree": 4, "disagree": 0}, "on_each_pair's_order": {"agree": 6, "disagree": 0}, "mean_difference": 1.95, "mean_absolute_difference_as_percent_of_the_mean_size": 4.0, "mean_absolute_difference_in_changes_between_members_as_percent_of_their_mean_size": 6.9}}}]}